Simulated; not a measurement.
{"formula": "CaCrO4", "space_group": "Cmcm", "property": "dielectric response", "method": {"name": "r²SCAN perturbation theory, at 0 K", "program": "dft", "known_error": "In our tests against measurements, in r²SCAN, electronic permittivities under 5, in transition metals' compounds, were typically 10% off (4 crystals), and static ones under 20 were 4% off (85, mostly measured at room temperature)."}, "notes": ["The indices and the reflectance, at normal incidence, hold well below the gap and above the vibrations, and the polarisability is by Clausius and Mossotti's relation. A single permittivity is a mean over directions, and the single index and the reflectance follow from the mean electronic permittivity. The principal indices are listed lowest first, and the birefringence is their spread.", "Tensors have x along a and y in the plane of a and b, and a Born tensor is that of the atom at its site's listed position, with a row for each direction of the field. An element's sites are numbered in the structure's order.", "The listed frequencies are harmonic, at Γ and transverse, with each degenerate set given once. Stability away from Γ wasn't calculated.", "The remaining notes are on the crystal's structure and ground state.", "In a chromate or an alkali metal's vanadate, the gap in r²SCAN can be too wide, as four were by 15 to 23% in our tests."], "structure": {"cell": {"a": 5.674, "b": 8.735, "c": 7.357}, "sites": [["Ca", "4a", 0, 0, 0], ["Cr", "4c", 0, 0.3657, 0.25], ["O", "8f", 0, 0.2611, 0.0689], ["O", "8g", 0.2416, 0.474, 0.25]], "relaxed_in": "r²SCAN", "starting_structure": "a guess, made by putting other elements into another crystal's structure, and relaxing or resizing it with learned potentials"}, "values": {"static_permittivity": 8.25, "electronic_permittivity": 3.14, "ionic_permittivity": 5.11, "refractive_index": 1.77, "principal_refractive_indices": [1.747, 1.747, 1.82], "birefringence": 0.074, "reflectance_below_the_gap": 0.078, "electronic_polarisability_Å3_per_formula_unit": 9.06, "static_permittivity_tensor": [[11.8, 0, 0], [0, 6.54, 0], [0, 0, 6.45]], "electronic_permittivity_tensor": [[3.31, 0, 0], [0, 3.05, 0], [0, 0, 3.05]], "born_charges_e": [{"site": "Ca", "mean": 2.82, "tensor": [[3.04, 0, 0], [0, 2.77, -0.74], [0, 0.58, 2.64]]}, {"site": "Cr", "mean": 3.15, "tensor": [[3.41, 0, 0], [0, 3.01, 0], [0, 0, 3.01]]}, {"site": "O1", "mean": -1.33, "tensor": [[-0.52, 0, 0], [0, -1.62, -0.97], [0, -1.24, -1.85]]}, {"site": "O2", "mean": -1.65, "tensor": [[-2.71, -1.14, 0], [-1.18, -1.27, 0], [0, 0, -0.97]]}], "infrared_active_frequencies_cm-1": [58, 96, 184, 223, 228, 287, 300, 373, 394, 398, 433, 854, 874, 949, 968], "permittivity_that_each_adds": [1.18, 0.36, 0.12, 1.34, 0.9, 0.45, 0.0, 0.02, 0.0, 0.04, 0.04, 0.29, 0.11, 0.16, 0.08], "other_optical_frequencies_cm-1": [76, 94, 119, 136, 152, 205, 207, 255, 367, 394, 397, 402, 408, 447, 854, 887, 965, 1009], "highest_polar_longitudinal_frequency_cm-1": 1026}, "ground_state": {"method": "r²SCAN", "program": "dft", "energy_above_hull_meV_per_atom": 41, "magnetic_order": "none"}, "notes_on_the_results": {"notes": ["Of the 5.11 that the ions add to the mean permittivity, 1.34 comes from the vibration at 223 cm⁻¹ (kinetic energy 61% Ca and 33% O), 1.18 from that at 58 cm⁻¹ (86% O and 12% Ca) and 0.90 from that at 228 cm⁻¹ (74% Ca and 16% O). The polar vibrations' mean frequency, weighted by what each adds and taken over inverse squares, is 108 cm⁻¹.", "The lowest optical vibration's kinetic energy is 86% O and 12% Ca, and the highest one's 67% O and 33% Cr.", "The structure's symmetry forbids piezoelectricity.", "The remaining notes are on the crystal's structure and ground state.", "The crystal lies 41 meV per atom above another structure of this formula, a measured one (COD 1010939) in space group I4_1/amd."]}, "run_times": {"this_property": ["r²SCAN DFPT Γ-point phonons, permittivity and Born charges with their ground state (12 atoms, 48 k-points, further k-points of its own for the field's response): 22 s on 16 vCPUs (Intel Xeon)."]}}